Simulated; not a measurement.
{"formula": "TaV2Mo8", "space_group": "C2/m", "property": "orbital make-up of the electronic states", "method": {"name": "r²SCAN, with Löwdin's projections of the states", "program": "our DFT code", "known_error": "In our tests on 61 crystals, our DFT code and VASP agreed within 0.05 eV on a centre and 1 point on a share nine times in ten, but another choice of orbitals often changes a share by 10 to 60% of itself, and typically moves a centre by 0.1 eV, or by 0.3 for an early metal's d and 0.7 for a metal's p."}, "notes": ["Our DFT code projects the states on free atoms' orbitals, made orthogonal by Löwdin's method, and our own script averages over energy, so counts and shares are approximate.", "A shell's centre is the mean energy of the middle 80% of its filled states, over all its element's atoms, and its marks are the means around their 10% and 90% points. Its count includes its share of the bonds, so a formally empty shell has one too.", "Energies are from the Fermi level, and states are counted down to −17 eV. A shell may have gaps between its marks, so its centre is a mean and needn't be a level. Weight in a distant band can pull a mark far out, and the centre too.", "Densities of states are of both spins, and are converged to about 5%, except beside narrow peaks and in dips. Those at the Fermi level are averaged over about 0.1 eV, so beside a steep edge they take in its tail.", "The rest of the states lies in shells that aren't named, such as most elements' outer s, or in no orbital, as between the atoms. Most metals' empty p shells aren't projected on, so their neighbours' counts and shares take in part of that weight.", "These states are calculated without spin–orbit coupling, which would split Ta 5d."], "values": {"filled_shells": {"Ta 5d": {"electrons_per_atom": 3.9, "centre_eV": -2.44, "lower_mark_eV": -4.4, "upper_mark_eV": -0.7}, "V 3d": {"electrons_per_atom": 3.8, "centre_eV": -1.7, "lower_mark_eV": -3.7, "upper_mark_eV": -0.5}, "Mo 4d": {"electrons_per_atom": 5.2, "centre_eV": -2.64, "lower_mark_eV": -4.4, "upper_mark_eV": -0.9}}, "states_at_the_fermi_level_per_eV_per_atom": 0.5, "mean_states_per_eV_per_atom_in_ranges_from_the_fermi_level": {"−1.5 to 0 eV": 1.03, "−0.3 to 0 eV": 0.49, "0 to 0.3 eV": 0.48, "0 to 1.5 eV": 0.74}, "shares_at_the_fermi_level_percent": {"Mo 4d": 52, "V 3d": 23, "Ta 5d": 7, "the rest": 18}, "states_at_the_fermi_level_per_eV_per_atom_of_its_element": {"Ta 5d": 0.38, "V 3d": 0.64, "Mo 4d": 0.36}}, "structure": {"cell": {"a": 12.93, "b": 4.421, "c": 6.838, "beta": 120.09}, "sites": [["Ta", "2a", 0, 0, 0], ["V", "4i", 0.091, 0, 0.4586], ["Mo", "4i", 0.1812, 0, 0.904], ["Mo", "4i", 0.2725, 0, 0.3644], ["Mo", "4i", 0.3608, 0, 0.8123], ["Mo", "4i", 0.4559, 0, 0.2771]], "relaxed_in": "r²SCAN", "starting_structure": "a calculated one from the Alexandria database"}, "ground_state": {"method": "r²SCAN", "program": "our DFT code", "energy_above_hull_meV_per_atom": 27, "magnetic_order": "none"}, "notes_on_the_results": {"notes": ["Within 1.5 eV of the Fermi level the density of states, per eV and atom and averaged over about 0.1 eV, is highest (1.60) at −1.25 eV. Within 1.5 eV of the Fermi level it is lowest (0.48) at +0.20 eV."]}, "run_times": {"this_property": ["Our DFT code, r²SCAN single point with density of states (11 atoms, 486 k-points, 2,816-point k-mesh for the density of states): 88 s on 16 vCPUs (Intel Xeon)."]}}